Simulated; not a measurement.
{"formula": "NdCu2Ge2", "space_group": "I4/mmm", "property": "plasma frequency and Fermi velocity", "method": {"name": "r²SCAN", "program": "Our DFT code and BoltzTraP2 26.3.1", "known_error": "In our tests on 28 metals, its plasma frequencies missed the measured ones by 13% in the median and were mostly too high, most of all in the magnets Fe and FeSn, at 1.7 and 2.6 times the measured."}, "notes": ["BoltzTraP2 interpolated the bands from 210 irreducible k-points. The sums over the Fermi surface are at 300 K, without spin–orbit coupling. The plasma frequency is Drude's, unscreened. All electrons are taken to have one mean free path λ, which isn't calculated. Correlations that make electrons heavier are left out.", "The remaining notes are on the crystal's structure and ground state.", "Nd is calculated as trivalent, with its 4f electrons held in the core, so their moment and levels are left out. Its PAW file is pslibrary's, regenerated with an added f projector that was set by agreement with VASP."], "structure": {"cell": {"a": 4.137, "c": 10.188}, "sites": [["Nd", "2a", 0, 0, 0], ["Cu", "4d", 0, 0.5, 0.25], ["Ge", "4e", 0, 0, 0.3768]], "relaxed_in": "r²SCAN", "starting_structure": "a calculated one from the Materials Project"}, "values": {"plasma_frequency_eV": 5.15, "rms_fermi_velocity_1e5_m_per_s": 8.65, "resistivity_times_mean_free_path_1e-16_ohm_m2": 16.4}, "ground_state": {"method": "r²SCAN", "program": "our DFT code", "energy_above_hull_meV_per_atom": 0, "magnetic_order_without_4f_moments": "none"}, "notes_on_the_results": {"notes": ["On their own k-mesh, these sums have 0.24 states per eV and atom at the Fermi level.", "The resistivity times λ is 17.2 × 10⁻¹⁶ Ω m² in the ab plane and 15.1 along c, with a harmonic mean of 16.4."]}, "run_times": {"this_property": ["Our DFT code, r²SCAN single point with band energies, 3 runs (5 atoms, 512 k-points): from 9 s (bands at 89 k-points) to 17 s (bands at 210 k-points) on 4 vCPUs (AMD EPYC), summing to 40 s.", "BoltzTraP2, band interpolation and Boltzmann transport, 2 runs (5 atoms, 3 bands): 10 s (210 irreducible k-points) and 11 s (89 irreducible k-points) on 4 vCPUs (AMD EPYC).", "Together these used 4.1 vCPU-minutes."]}}